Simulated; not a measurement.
{"series": "3 layers of BN, stacked as Ab Bc Ab", "what_changes": "the density of added electrons", "about": "These values are gathered from the members' own records, and the series may have further members that aren't given here. A pair of members is compared in the methods that have both. The methods disagree on it if two put it in opposite orders, each by more than any stated margin, and it's otherwise too close to tell if one is within that margin. Signs are counted likewise. A percentage is null where the mean size is within the margin. Agreement between methods doesn't show that they're right.", "quantities": [{"quantity": "the potential's step in the stack, in mV", "methods_and_checks": ["Plane-wave PAW DFT in VASP, for free-standing layers with static nuclei, each in its method's own structure. Each layer's type of structure is assumed, and it may never have been made in that form. A stacking's letters are its planes' sites from the bottom, with capitals for the anions and a space between layers. A step is the electrostatic potential in the vacuum above less that below. With carriers, r²SCAN+rVV10's steps are 38% off those measured in bilayers over one gate, and mostly too high. The atoms are held."], "members": [{"member": "−3×10¹³ electrons/cm²", "r²SCAN+rVV10": 0.0, "rev-vdW-DF2": 0.0, "rev-vdW-DF2 with spin–orbit coupling": 0.0, "LDA": 0.0}, {"member": "−1×10¹³ electrons/cm²", "r²SCAN+rVV10": 0.0, "rev-vdW-DF2": 0.0, "rev-vdW-DF2 with spin–orbit coupling": 0.0, "LDA": 0.0}, {"member": "−0.3×10¹³ electrons/cm²", "r²SCAN+rVV10": 0.0, "rev-vdW-DF2": 0.0, "rev-vdW-DF2 with spin–orbit coupling": 0.0, "LDA": 0.0}, {"member": "0×10¹³ electrons/cm²", "r²SCAN+rVV10": 0.0, "rev-vdW-DF2": 0.0, "rev-vdW-DF2 with spin–orbit coupling": 0.0, "LDA": 0.0}], "agreement": {"margin": 0.5, "all methods": {"on_each_member's_sign": {"agree": 0, "disagree": 0, "too_close_to_tell": 4}, "on_each_pair's_order": {"agree": 0, "disagree": 0, "too_close_to_tell": 6}}, "rev-vdW-DF2 against r²SCAN+rVV10": {"on_each_member's_sign": {"agree": 0, "disagree": 0, "too_close_to_tell": 4}, "on_each_pair's_order": {"agree": 0, "disagree": 0, "too_close_to_tell": 6}, "mean_difference": 0.0, "mean_absolute_difference_as_percent_of_the_mean_size": null, "mean_absolute_difference_in_changes_between_members_as_percent_of_their_mean_size": null}, "rev-vdW-DF2 with spin–orbit coupling against r²SCAN+rVV10": {"on_each_member's_sign": {"agree": 0, "disagree": 0, "too_close_to_tell": 4}, "on_each_pair's_order": {"agree": 0, "disagree": 0, "too_close_to_tell": 6}, "mean_difference": 0.0, "mean_absolute_difference_as_percent_of_the_mean_size": null, "mean_absolute_difference_in_changes_between_members_as_percent_of_their_mean_size": null}, "LDA against r²SCAN+rVV10": {"on_each_member's_sign": {"agree": 0, "disagree": 0, "too_close_to_tell": 4}, "on_each_pair's_order": {"agree": 0, "disagree": 0, "too_close_to_tell": 6}, "mean_difference": 0.0, "mean_absolute_difference_as_percent_of_the_mean_size": null, "mean_absolute_difference_in_changes_between_members_as_percent_of_their_mean_size": null}}}]}